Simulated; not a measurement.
{"formula": "BaGa2H2", "space_group": "P-3m1", "property": "Bader charges", "method": {"name": "r²SCAN, with Bader's analysis of the density", "program": "our DFT code", "known_error": "In our tests on over 100 crystals, our DFT code's and VASP's mean charges of an element differed by 0.01 e in the median, and by about 0.3 e at most, in perchlorates, where our DFT code's match a calculation with all the electrons."}, "notes": ["A Bader charge is not an oxidation state: in a salt it's usually smaller, and in an alloy it also counts how the atoms share the space.", "Our own script averages the atoms' charges, and gives any maximum of the density on a bond between two like atoms of a non-metal or metalloid to those atoms.", "Electrons between the atoms, as in an electride, count as an atom's unless the density has a maximum there."], "structure": {"cell": {"a": 4.513, "c": 4.96}, "sites": [["Ba", "1a", 0, 0, 0], ["Ga", "2d", "1/3", "2/3", 0.468], ["H", "2d", "1/3", "2/3", 0.131]], "relaxed_in": "r²SCAN", "starting_structure": "a measured one, of the deuterated compound, from the Crystallography Open Database"}, "values": {"mean_charges_e": {"Ba": 1.38, "Ga": -0.13, "H": -0.55}, "mean_basin_volumes_Å3": {"Ba": 25.7, "Ga": 22.4, "H": 8.6}}, "ground_state": {"method": "r²SCAN", "program": "our DFT code", "energy_above_hull_meV_per_atom": 0, "magnetic_order": "none"}, "run_times": {"this_property": ["Our DFT code, r²SCAN single point with Bader charges (5 atoms, 1,152 k-points): 8 s on 4 vCPUs (AMD EPYC)."]}}